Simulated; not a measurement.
{"conductor": "Ir (fcc)", "grain_boundary": "asymmetric 52.2° boundary (5 -11 3)/(-5 -9 7) (Σ31)", "series": ["Asymmetric high-angle grain boundaries in Ir (fcc)", "The asymmetric 52.2° boundary (5 -11 3)/(-5 -9 7) (Σ31) in cubic conductors"], "method_of_the_energies": "Plane-wave PAW DFT in our DFT code, at 0 K, without vibrations or spin–orbit coupling. The periodic cell has 192 atoms, and two boundaries about 15 Å apart, which an inversion makes alike. r²SCAN relaxed its atoms (to 0.015 eV/Å, on a coarser mesh, and without the program's test for saddles) and its third vector. The energies are single points on a mesh of 24 k-points in the whole zone, in a single layer along the normal, with a Gaussian smearing of 0.15 eV extrapolated to none, and with the search for lower electronic states on. Those in PBEsol and RPBE are on r²SCAN's structures, scaled evenly to each method's own bulk volume. The plane waves fade out smoothly around 570 eV in r²SCAN, 450 eV in PBEsol and 450 eV in RPBE. The boundary's energy is the excess over the perfect crystal, on the same k-points in the plane, so that much of their error cancels.", "method_of_the_resistance": "Landauer transmission at zero bias between two semi-infinite perfect crystals, from plane-wave PAW DFT in our DFT code, in r²SCAN, PBEsol, LAK (the meta-GGA of Lebeda, Aschebrock and Kümmel) and PBEsol+SOC (with spin–orbit coupling), all on one structure. The junction's potential comes from a slab of 294 atoms, with about 15 Å or more of each crystal, k-points that span 38 Å or more, a Gaussian smearing of 0.1 eV and no search for lower electronic states. Each crystal's potential comes from a bulk run of its own. The plane waves fade out smoothly around 570 eV in r²SCAN, 330 eV in PBEsol, 570 eV in LAK and 330 eV in PBEsol+SOC. The conductance per area, G, is averaged over the electrons' energies at 300 K, with the atoms at rest, and is summed over 52 inequivalent k-points in r²SCAN, on a fixed mesh of 10×10. With G₁ and G₂ the perfect crystals' ballistic conductances, the specific resistance is 1/G − (1/G₁ + 1/G₂)/2, a formula that takes the arriving electrons' directions to be randomised. 1 fΩ m² is 10⁻¹⁵ Ω m². The junction is one boundary of the periodic cell, cut midway to the next on each side, and not relaxed again. The program's second, refined self-consistent run was left out.", "structure_found_by": "Learned potentials only proposed the structures. 2 independent searches, and one more from their best, made 2,589 trials on the learned NEP89 and PET-MAD-XS, many with annealing, that varied the grains' slide and the boundary's number of atoms. The learned PET-MAD ranked the best. r²SCAN relaxed 5 candidates, and this is the lowest that ended soundly, as the relaxation's mesh ranked them. No larger repeat was tried, and the search kept the boundary to a layer about 10 Å thick.", "tests": "These tests began from our usual meshes, which have a single layer of k-points along the normal. We tested one randomly drawn high-angle boundary in each of nine conductors, in r²SCAN. Grains about 1.7 times as thick changed the energy by at most 3%. Outside MoSi2, they changed the resistance by 4% in Cu and by under 2% in the rest. In six, 18 Å of each crystal in place of 11, and a finer sum over k-points, each changed the resistance by under 1%. MoSi2's changed by 7% with a longer slab and by 2% with a finer sum. Searches twice as long, from other seeds, changed the energy by at most 1.9% for eight boundaries in elemental metals and eight in compounds, but two of their resistances by 5 and 9%. For one boundary each in CoAl, RhAl, IrAl, NiSi and NiSi2, 22 Å of each crystal in place of 15 changed the resistance by at most 0.4%, though a crystal's potential had strayed by up to 0.5 eV. On 15 ordered grain boundaries in 11 conductors, 25 Å of each crystal in the slab changed the resistance by at most 0.5%. As a second code, SIESTA with TBtrans repeated 21 of our smaller general boundaries and faults in PBEsol, on the same structures and by the same formula. Of those, 9 had guests, and all were drawn at random. Our DFT code's whole resistance differed from SIESTA's by a median 0.9%, and by at most 19%.", "lab_check": "This method missed its lab check. As a share of what measured polycrystals show for each boundary crossed, which is itself uncertain by up to twofold, the median resistance of three to five clean general boundaries was about 110% in Al, 30% in Cu and 30% in Ni. Against less certain measurements it was about 110% in Ag, 50% in Au and 90% in Mo. In Zn the search gave too few boundaries to compare. Earlier studies by this method missed too, as real boundaries in bulk metals resisted more than the calculated ones. These energies haven't been compared with measurements.", "geometry": {"chosen": "At random, from the boundaries with unlike planes on the two sides that fit a small periodic cell, are turned by over 15° and lie over 10° from a symmetric one, leaving out those near Σ3 to Σ11. It stands for a general boundary, but isn't a draw from a real film's.", "lower grain": {"plane": "(5 -11 3)", "along_x": "[-1 -1 -2]"}, "upper grain": {"plane": "(-5 -9 7)", "along_x": "[-1 -1 -2]"}, "disorientation_deg": 52.2, "that_smallest_equivalent_rotation's_axis_from_the_boundary's_normal_deg": 90, "sigma": 31, "largest_strain_of_either_grain_in_the_plane_percent": 0.0, "r²SCAN_lattice_constants_A": [3.845, 3.845, 3.845]}, "energy_J_m2": {"r²SCAN": 1.59, "PBEsol": 1.73, "RPBE": 1.45}, "resistance": {"r²SCAN": {"specific_resistance_fOhm_m2": 0.584, "conductance_per_fOhm_m2": 0.9194, "perfect_crystal's_ballistic_conductance_per_fOhm_m2": {"lower grain": 2.03, "upper grain": 1.94}, "percent_of_channels_reflected": {"lower grain": 54.7, "upper grain": 52.7}, "percent_that_must_reflect_for_want_of_a_channel_at_the_same_wavevector_of_this_cell": {"lower grain": 6.0, "upper grain": 2.0}, "change_in_the_resistance_on_every_other_k_point_percent": 0.8}, "PBEsol": {"specific_resistance_fOhm_m2": 0.572, "conductance_per_fOhm_m2": 0.9335, "perfect_crystal's_ballistic_conductance_per_fOhm_m2": {"lower grain": 2.05, "upper grain": 1.96}, "percent_of_channels_reflected": {"lower grain": 54.4, "upper grain": 52.5}, "percent_that_must_reflect_for_want_of_a_channel_at_the_same_wavevector_of_this_cell": {"lower grain": 6.0, "upper grain": 2.0}, "change_in_the_resistance_on_every_other_k_point_percent": 0.6}, "LAK": {"specific_resistance_fOhm_m2": 0.609, "conductance_per_fOhm_m2": 0.8921, "perfect_crystal's_ballistic_conductance_per_fOhm_m2": {"lower grain": 2.0, "upper grain": 1.91}, "percent_of_channels_reflected": {"lower grain": 55.3, "upper grain": 53.3}, "percent_that_must_reflect_for_want_of_a_channel_at_the_same_wavevector_of_this_cell": {"lower grain": 6.0, "upper grain": 2.0}, "change_in_the_resistance_on_every_other_k_point_percent": 0.4}, "PBEsol+SOC": {"specific_resistance_fOhm_m2": 0.606, "conductance_per_fOhm_m2": 0.883, "perfect_crystal's_ballistic_conductance_per_fOhm_m2": {"lower grain": 1.94, "upper grain": 1.86}, "percent_of_channels_reflected": {"lower grain": 54.5, "upper grain": 52.6}, "percent_that_must_reflect_for_want_of_a_channel_at_the_same_wavevector_of_this_cell": {"lower grain": 6.0, "upper grain": 2.0}, "change_in_the_resistance_on_every_other_k_point_percent": -0.2}}, "its_range_across_methods_as_percent_of_their_mean": 6.2, "resistivity_that_one_such_boundary_across_a_line_every_10_nm_would_add_uOhm_cm": {"r²SCAN": 5.84, "PBEsol": 5.72, "LAK": 6.09, "PBEsol+SOC": 6.06}, "resistance_over_that_of_a_wall_that_scatters_every_electron_at_random": {"r²SCAN": 1.2, "PBEsol": 1.1, "LAK": 1.2, "PBEsol+SOC": 1.2}, "copper_by_the_same_methods": {"of": "the same boundary", "specific_resistance_fOhm_m2": {"r²SCAN": 0.193, "PBEsol": 0.193, "LAK": 0.199}, "this_one's_over_that": {"r²SCAN": 3.0, "PBEsol": 3.0, "LAK": 3.1}}, "another_form_of_this_boundary": {"about": "In r²SCAN, the next form, as the relaxation's mesh ranked them.", "energy_J_m2": 1.62, "specific_resistance_fOhm_m2": 0.556}, "the_boundary": {"about": "In r²SCAN, against the perfect crystal with as many atoms. An atom is disturbed if its dozen or so nearest neighbours lie, as a root mean square, over 0.27 Å from their places on either side.", "repeat's_area_A2": 92.0, "excess_volume_A3_per_A2": 0.33, "disturbed_atoms_per_nm2": 34.8, "thickness_of_their_layer_A": 5.5, "change_in_pairs_within_3.28_A_per_nm2": {"Ir–Ir": -19.6}, "shortest_distances_A": {"Ir–Ir": {"here": 2.52, "in_the_bulk": 2.72}}, "roomiest_hole's_distance_to_its_atoms_A": {"here": 2.25, "in_the_bulk": 1.92}}, "structure": {"repeat_in_the_plane_A": [[9.4182, 0.0, 0.0], [0.7849, 9.7713, 0.0]], "lower_crystal": {"fills_the_heights_below_A": -0.154, "vectors_A": [[-4.7091, 0.0, 0.0], [-0.7849, -9.7713, 0.0], [0.7849, 2.5847, 0.3088]], "atoms_A": [["Ir", 0.392, 4.886, 0.0]]}, "atoms_between_A": [["Ir", 0.392, 4.886, 0.0], ["Ir", 5.102, 4.886, 0.0], ["Ir", 5.884, 7.449, 0.304], ["Ir", 1.175, 7.449, 0.304], ["Ir", 5.883, 0.284, 0.618], ["Ir", 1.174, 0.284, 0.618], ["Ir", 1.956, 2.874, 0.961], ["Ir", 6.665, 2.874, 0.961], ["Ir", 7.454, 5.442, 1.232], ["Ir", 2.745, 5.442, 1.232], ["Ir", 8.239, 8.019, 1.49], ["Ir", 3.529, 8.019, 1.49], ["Ir", 3.539, 0.874, 1.829], ["Ir", 8.249, 0.874, 1.829], ["Ir", 4.317, 3.462, 2.212], ["Ir", 9.026, 3.462, 2.212], ["Ir", 5.111, 6.003, 2.494], ["Ir", 9.82, 6.003, 2.494], ["Ir", 1.165, 8.586, 2.762], ["Ir", 5.874, 8.586, 2.762], ["Ir", 5.88, 1.402, 3.074], ["Ir", 1.171, 1.402, 3.074], ["Ir", 6.672, 4.04, 3.442], ["Ir", 1.963, 4.04, 3.442], ["Ir", 7.49, 6.559, 3.654], ["Ir", 2.781, 6.559, 3.654], ["Ir", 3.544, 9.169, 3.931], ["Ir", 8.253, 9.169, 3.931], ["Ir", 8.219, 2.014, 4.322], ["Ir", 3.51, 2.014, 4.321], ["Ir", 4.318, 4.631, 4.798], ["Ir", 9.028, 4.631, 4.798], ["Ir", 5.074, 7.157, 4.957], ["Ir", 9.783, 7.157, 4.957], ["Ir", 5.066, -0.01, 5.276], ["Ir", 0.357, -0.01, 5.276], ["Ir", 1.16, 2.529, 5.49], ["Ir", 5.869, 2.529, 5.49], ["Ir", 2.696, 7.744, 5.905], ["Ir", 7.405, 7.744, 5.905], ["Ir", 2.692, 0.504, 6.362], ["Ir", 7.401, 0.504, 6.362], ["Ir", 8.175, 3.078, 6.79], ["Ir", 3.466, 3.078, 6.79], ["Ir", 1.079, 4.466, 7.151], ["Ir", 5.788, 4.466, 7.151], ["Ir", 8.191, 5.7, 7.345], ["Ir", 3.482, 5.7, 7.345], ["Ir", 1.039, 7.084, 7.73], ["Ir", 5.748, 7.084, 7.73], ["Ir", 5.046, 0.002, 8.179], ["Ir", 0.337, 0.002, 8.179], ["Ir", 8.214, 8.452, 8.202], ["Ir", 3.505, 8.452, 8.202], ["Ir", 7.391, 1.321, 8.751], ["Ir", 2.681, 1.321, 8.751], ["Ir", 5.027, 2.613, 8.969], ["Ir", 0.317, 2.613, 8.969], ["Ir", 7.375, 3.944, 9.242], ["Ir", 2.666, 3.944, 9.242], ["Ir", 9.736, 5.275, 9.575], ["Ir", 5.026, 5.275, 9.575], ["Ir", 7.375, 6.586, 9.903], ["Ir", 2.666, 6.586, 9.903], ["Ir", 9.768, 7.921, 10.211], ["Ir", 5.059, 7.921, 10.211], ["Ir", 7.374, 9.252, 10.55], ["Ir", 2.665, 9.252, 10.55], ["Ir", 4.258, 0.8, 10.811], ["Ir", 8.967, 0.8, 10.811], ["Ir", 1.885, 2.141, 11.146], ["Ir", 6.594, 2.141, 11.146], ["Ir", 4.243, 3.454, 11.438], ["Ir", 8.952, 3.454, 11.438], ["Ir", 6.587, 4.765, 11.747], ["Ir", 1.878, 4.765, 11.747], ["Ir", 8.957, 6.107, 12.052], ["Ir", 4.248, 6.107, 12.052], ["Ir", 6.607, 7.416, 12.381], ["Ir", 1.898, 7.416, 12.381], ["Ir", 4.242, 8.739, 12.68], ["Ir", 8.951, 8.739, 12.68], ["Ir", 5.81, 0.305, 12.989], ["Ir", 1.101, 0.305, 12.989], ["Ir", 3.464, 1.616, 13.291], ["Ir", 8.173, 1.616, 13.291], ["Ir", 1.101, 2.944, 13.619], ["Ir", 5.81, 2.944, 13.619], ["Ir", 8.173, 4.271, 13.897], ["Ir", 3.464, 4.271, 13.897], ["Ir", 5.817, 5.589, 14.221], ["Ir", 1.108, 5.589, 14.221], ["Ir", 3.462, 6.913, 14.551], ["Ir", 8.171, 6.913, 14.551], ["Ir", 5.816, 8.241, 14.827], ["Ir", 1.107, 8.241, 14.827], ["Ir", 8.17, 9.565, 15.151], ["Ir", 3.461, 9.565, 15.151]], "upper_crystal": {"fills_the_heights_above_A": 15.306, "vectors_A": [[-4.7091, 0.0, 0.0], [-0.7849, -9.7713, 0.0], [2.3546, 1.3239, 0.3088]], "atoms_A": [["Ir", 8.17, 9.565, 15.151]]}}, "run_times": ["r²SCAN relaxation of the bulk, in our DFT code (1 atoms): 6 s on 16 vCPUs (AMD EPYC).", "search for the boundary's low forms, on the learned potentials NEP89, PET-MAD-XS and PET-MAD, 3 runs: 1,869 to 1,879 s each on 32 vCPUs (AMD EPYC).", "r²SCAN relaxation of a form of the boundary, in our DFT code, 3 runs (190 to 192 atoms): 275 to 598 s each on 16 vCPUs (AMD EPYC, AMD EPYC 9R45, Intel Xeon 6975P-C).", "r²SCAN single points of the grains' perfect crystals, in our DFT code (1 atoms): 18 s on 16 vCPUs (Intel Xeon).", "r²SCAN relaxation of a form of the boundary, in our DFT code, 2 runs (204 atoms): 199 to 204 s each on 32 vCPUs (AMD EPYC).", "r²SCAN single point of the bicrystal, in our DFT code, 2 runs (192 to 204 atoms): 152 to 188 s each on one H100.", "r²SCAN single points of the grains' perfect crystals, in our DFT code (1 atoms): 22 s on one H100.", "PBEsol relaxation of the bulk, in our DFT code (1 atoms): 6 s on 16 vCPUs (AMD EPYC).", "PBEsol single point of the bicrystal, in our DFT code (192 atoms): 59 s on one H100.", "PBEsol single points of the grains' perfect crystals, in our DFT code (1 atoms): 13 s on one H100.", "RPBE relaxation of the bulk, in our DFT code (1 atoms): 9 s on 16 vCPUs (AMD EPYC).", "RPBE single point of the bicrystal, in our DFT code (192 atoms): 42 s on one H100.", "RPBE single points of the grains' perfect crystals, in our DFT code (1 atoms): 17 s on one H100.", "r²SCAN transmission in our DFT code, 2 runs (294 to 298 atoms): 314 to 315 s each on one H100.", "PBEsol transmission in our DFT code (294 atoms): 197 s on one H100.", "LAK transmission in our DFT code (294 atoms): 305 s on one H100.", "PBEsol+SOC transmission in our DFT code (294 atoms): 1,641 s on one H100."]}